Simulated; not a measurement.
{"material": "amorphous C₄₈H₂₇B₂₅ at 2.213 g/cm³", "nominal_atomic_percent": {"B": 25.0, "C": 48.0, "H": 27.0}, "how_its_cells_were_made": "Learned potentials (NEPs) cooled 6 melts of about 123 atoms (starting temperature 3500 to 4000 K) at 33 to 560 K/ps, at the stated density. Of several coolings of each, the amorphous one of lowest energy was annealed by the learned potential PET-MAD. The amorphous ones were 6 from NEP89. VASP, in r²SCAN+rVV10 without spin, then relaxed each glass's atoms at 0 K. Springs hindered gas molecules from forming while it was hot. The density is an input. So fast a quench leaves far more dangling bonds than a real film has, and the composition may really crystallise or unmix.", "cells": 6, "density": {"method": "It's an input.", "g_per_cm3": 2.21}, "pressure": {"method": "The static pressure at that density, in r²SCAN+rVV10 by our DFT code.", "known_error": "It was within 1.5 GPa of VASP's in 19 films. It depends on the quench, and isn't a prediction of a deposited film's stress.", "caution": "Some of these results are doubtful; see the notes after them.", "gpa": 10.5, "notes_on_the_results": {"caution": ["At this density the quenched network is strongly compressed, so the values below aren't those of a film that is free of stress."]}}, "thermal_conductivity": {"method": "Calculated by the harmonic theory of Allen and Feldman, in r²SCAN+rVV10 without spin, by our plane-wave PAW DFT code. That relaxed each cell's atoms again at its volume, to 0.003 eV/Å, and found its force constants by perturbation theory, at 500 eV and the k-point (¼, ¼, ¼). They were interpolated to 4×4×4 wavevectors, with the long-ranged forces of the Born charges. Those forces are left out in cells 1, 4 and 6, where the filled and empty levels at that k-point, which may be a defect's, lie within 0.5 eV, and the levels there are smeared by 0.05 eV. A mode's diffusivity sums its couplings to the others by the heat flux, and we gave that sum's delta function a Gaussian's standard deviation of 2.4 to 2.5 meV, which is four spacings of the lower half of the modes. The modes have Bose–Einstein statistics, and the structure is frozen at every temperature. Anharmonicity, the long free paths of sound waves, any electrons' heat and a film's interfaces are left out.", "known_error": "It failed its check, and can read far too low. For 17 films of silicon nitride, silicon and carbon at room temperature, it gave a median 0.7 of the measured value, and 0.4 to 1.0 for eight in ten. It told them apart no better than one constant does. Hydrogenated silicon came out at a third of the measured value, and a bulk diamond-like carbon at under a tenth. Three carbon films read 0.8 to 1.5 at room temperature, and 0.4 to 0.9 at 100 K.", "numerical_tests": "In tests on ten networks' cells, more k-points moved the value at 300 K by 1% or less, and the Born charges' forces by up to 3%. Twice the atoms raised silicon's by 11%. VASP's force constants, with our own sum, agreed within about 1% in one cell.", "cautions": ["Some of these results are doubtful; see the notes after them."], "at_300_k_w_per_m_k": 1.42, "its_standard_error_over_the_cells": 0.03, "by_cell_at_300_k_w_per_m_k": {"1": 1.39, "2": 1.41, "3": 1.36, "4": 1.45, "5": 1.39, "6": 1.53}, "thermal_diffusivity_at_300_k_mm2_per_s": 0.654, "by_temperature_w_per_m_k": {"100 K": 0.419, "150 K": 0.722, "200 K": 0.997, "250 K": 1.23, "300 K": 1.42, "400 K": 1.7, "500 K": 1.88, "600 K": 2.01}, "notes_on_the_results": {"cautions": ["In every cell, halving or doubling the Gaussian changes the value at 100 K by 18 to 24%."]}}, "minimum_thermal_conductivity": {"method": "Cahill and Pohl's formula, for comparison, with the speeds of sound from Voigt's averages of VASP's r²SCAN+rVV10 elastic constants. For those a learned potential proposed how the ions follow a strain.", "known_error": "For 17 films, the value at 300 K was a median 0.75 of the measured one, and 0.55 to 1.5 for eight in ten. It told them apart no better than one constant does.", "longitudinal_and_transverse_speeds_km_per_s": [11.6, 6.54], "at_300_k_w_per_m_k": 2.0, "at_high_temperature_w_per_m_k": 3.9}, "thermodynamics": {"method": "Our harmonic sums over the same r²SCAN+rVV10 modes of our DFT code, at constant volume.", "known_error": "They weren't checked against measurements. They leave out anharmonicity, expansion, the glass transition and the configurational entropy.", "heat_capacity_j_per_g_k": {"100 K": 0.164, "150 K": 0.35, "200 K": 0.558, "250 K": 0.773, "300 K": 0.983, "400 K": 1.35, "500 K": 1.64, "600 K": 1.86}, "vibrational_entropy_at_300_k_j_per_k_and_mole_of_atoms": 5.29, "zero_point_energy_mev_per_atom": 191.0}, "vibrations": {"method": "Our sums over the same harmonic r²SCAN+rVV10 modes and Allen–Feldman diffusivities of our DFT code, with the cells pooled. A participation ratio is 1 where all atoms share a mode's energy equally.", "known_error": "They weren't checked against measurements. In four cells of various glasses, VASP's wavenumbers agreed within about 5 cm⁻¹ (root mean square). So small a cell describes the lowest band poorly, and overstates a localised mode's participation ratio.", "columns": ["per cent of the modes", "their mean diffusivity in mm²/s", "per cent of the conductivity at 300 K", "their mean participation ratio at Γ", "per cent of the infrared intensity at Γ, by the Born charges of cells 2, 3 and 5"], "by_wavenumber_per_cm": {"0 to 200": [3.1, 1.615, 21.6, 0.39, 1.7], "200 to 400": [11.2, 0.818, 34.1, 0.41, 6.4], "400 to 600": [14.0, 0.626, 24.7, 0.42, 8.4], "600 to 800": [14.2, 0.466, 12.7, 0.4, 11.6], "800 to 1000": [14.1, 0.281, 4.6, 0.33, 13.1], "1000 to 1200": [16.5, 0.174, 1.9, 0.29, 19.9], "1200 to 1400": [13.2, 0.078, 0.4, 0.17, 20.7], "1400 to 1600": [3.9, 0.023, 0.0, 0.04, 4.8], "1600 to 1800": [0.6, 0.001, 0.0, 0.02, 0.8], "1800 to 2000": [0.1, 0.001, 0.0, 0.01, 0.7], "2000 to 2200": [0.3, 0.0, 0.0, 0.01, 0.2], "2200 to 2400": [0.2, 0.0, 0.0, 0.01, 1.2], "2400 to 2600": [0.2, 0.0, 0.0, 0.01, 0.4], "2600 to 2800": [0.6, 0.002, 0.0, 0.01, 4.8], "2800 to 3000": [1.8, 0.001, 0.0, 0.01, 2.1], "3000 to 3200": [5.0, 0.003, 0.0, 0.01, 2.7], "3200 to 3400": [0.7, 0.0, 0.0, 0.01, 0.4], "3400 to 3600": [0.1, 0.0, 0.0, 0.01, 0.0]}}, "dielectric_response": {"method": "Perturbation theory in r²SCAN+rVV10 by our DFT code, on a shifted 2×2×2 mesh, with the ions' part from the harmonic modes at Γ. One soft mode can dominate that part in a cell, so these are medians over cells 2, 3 and 5.", "known_error": "These weren't checked against measurements, and defect levels in a quenched cell's gap can inflate them. In 16 cells the electronic constant was a median 7% above that of a method in VASP, and the static one 11%.", "electronic_dielectric_constant": 9.38, "static_dielectric_constant": 12.2, "mean_born_charges_e": {"B": 1.13, "C": -0.58, "H": -0.02}}, "run_times": ["r²SCAN+rVV10 relaxation, perturbation theory and Allen–Feldman sums in our DFT code, 3 runs (123 atoms): 372 to 419 s each on 16 vCPUs (AMD EPYC).", "r²SCAN+rVV10 relaxation, perturbation theory with a field and Allen–Feldman sums in our DFT code, 3 runs (123 atoms): 430 to 532 s each on 16 vCPUs (AMD EPYC)."]}